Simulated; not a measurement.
{"formula": "K3V(PO4)2", "space_group": "P-3m1", "property": "band gap", "method": {"name": "HSE06, without phonons or spin–orbit coupling", "program": "dft", "known_error": "In our tests on seven magnetic oxides of Ti or V, HSE06's gap was 0.9 to 2.2 eV wider than the measured one."}, "notes": ["Whether the gap is direct is judged in the zone of the magnetic cell, which is twice as large as the crystal's primitive cell and folds its bands.", "Excitations within a partly filled d shell can absorb light far below this gap.", "The remaining notes are on the crystal's structure and ground state.", "r²SCAN+U can choose the wrong magnetic order, or give one to a crystal that really has none."], "caution": "The crystal's structure or ground state is in some doubt; see the notes after the results.", "structure": {"cell": {"a": 5.393, "c": 7.494}, "sites": [["K", "1a", 0, 0, 0], ["K", "2d", "1/3", "2/3", 0.2706], ["V", "1b", 0, 0, 0.5], ["P", "2d", "1/3", "2/3", 0.7258], ["O", "2d", "1/3", "2/3", 0.9266], ["O", "6i", 0.1771, 0.8229, 0.6552]], "relaxed_in": "r²SCAN+U (U = 1 eV on V)", "starting_structure": "a calculated one from the Alexandria database"}, "values": {"band_gap_eV": 3.05, "gap_type": "indirect", "least_direct_gap_eV": 3.27, "sizes_of_the_largest_moments_within_atomic_spheres_μB": {"V": 1.58}}, "ground_state": {"method": "r²SCAN+U", "program": "dft", "energy_above_hull_meV_per_atom": 16, "band_gap_eV": 1.42, "magnetic_order": "antiferromagnetic"}, "notes_on_the_results": {"notes": ["The remaining notes are on the crystal's structure and ground state.", "The crystal lies 16 meV per atom above another structure of this formula, in space group P2_1/c."]}, "run_times": {"this_property": ["HSE06 single point with band energies (28 atoms, 30 k-points, bands at 7 k-points, spin-polarised): 74 s on 16 vCPUs (AMD EPYC)."]}}